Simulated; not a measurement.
{"formula": "InAsS3", "space_group": "Cmc2_1", "property": "piezoelectric response", "method": {"name": "r²SCAN+rVV10, from the Berry phases and stresses of strained cells, the Born charges and the vibrations at Γ, at 0 K, with the response to a field in r²SCAN", "program": "dft", "known_error": "In our tests of r²SCAN on three crystals like wurtzite, d₃₃ was 2 to 20% from the measured one, and a soft crystal's coefficients, or those whose electrons' and atoms' parts largely cancel, can be much further off."}, "notes": ["The coefficients are the independent ones of one domain, in Voigt's notation, with x along a and y in the plane of a and b. e is for a held strain, and d for a free crystal.", "The remaining notes are on the crystal's structure and ground state.", "The gap in r²SCAN+rVV10 is typically 20 to 30% too narrow, by our tests."], "caution": "Some of these results are doubtful; see the notes after them.", "values": {"largest_longitudinal_e_C_per_m2": null, "largest_longitudinal_d_pC_per_N": null, "largest_shear_d_pC_per_N": null, "size_of_hydrostatic_d_pC_per_N": null, "largest_longitudinal_g_mV_m_per_N": null, "largest_thickness_coupling_k2_percent": null, "largest_shear_thickness_coupling_k2_percent": null, "largest_clamped_film_e31f_C_per_m2": null, "largest_harvesting_figure_GPa": null, "e_C_per_m2": null, "d_pC_per_N": null}, "structure": {"cell": {"a": 3.692, "b": 18.704, "c": 6.313}, "sites": [["In", "4a", 0, 0.164, 0], ["As", "4a", 0, 0.3546, 0.001], ["S", "4a", 0, 0.0803, 0.3419], ["S", "4a", 0, 0.2505, 0.6501], ["S", "4a", 0, 0.4137, 0.3225]], "relaxed_in": "r²SCAN+rVV10", "starting_structure": "a calculated one from the Alexandria database"}, "ground_state": {"method": "r²SCAN+rVV10", "program": "dft", "energy_above_hull_meV_per_atom": 40, "magnetic_order": "none"}, "notes_on_the_results": {"notes": ["No reliable coefficients were found. With the atoms free, the lowest eigenvalue of the elastic constants, which counts a shear's constant twice, is −13.9 GPa, and still −6.6 GPa with the vibrations and strains stiffened by their likely error, so in this method the structure is mechanically unstable. The lowest eigenvalue belongs to the strain ε₄, with x along a and y in the plane of a and b. What the strained cells gave in r²SCAN+rVV10 follows. Those numbers are for a cell that is held in this shape, and don't count as results. Elastic constants, with the atoms free and no field: C₁₁ = 126, C₁₂ = 17.7, C₁₃ = 42.3, C₂₂ = 40.5, C₂₃ = 9.9, C₃₃ = 104, C₄₄ = −6.9, C₅₅ = 34.7 and C₆₆ = 15.3 GPa. Piezoelectric stress coefficients, with x along a and y in the plane of a and b: e₁₅ = 1.66, e₂₄ = −0.02, e₃₁ = 0.43, e₃₂ = 0.16 and e₃₃ = −0.24 C/m².", "The lowest vibration at Γ, at 16 cm⁻¹, is too near zero to tell whether the crystal would distort."]}, "run_times": {"this_property": ["r²SCAN+rVV10 finite-difference Γ-point phonons with their ground state (10 atoms, 60 k-points): 55 s on 16 vCPUs (AMD EPYC).", "r²SCAN DFPT permittivity and Born charges with their ground state (10 atoms, 60 k-points, further k-points of its own for the field's response): 28 s on 16 vCPUs (AMD EPYC).", "r²SCAN+rVV10 single point with Berry-phase polarisation, 7 runs (10 atoms, 486 k-points): 32 to 57 s each on 16 vCPUs (AMD EPYC), summing to 5.3 min.", "Together these used 1.8 vCPU-hours."]}}